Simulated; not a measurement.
{"formula": "Ti4VRh3", "space_group": "I4/mmm", "property": "surface energy and work function", "of": {"face": "(0 0 1)", "termination": "half a plane of Rh, with 2 Ti at 1.59 Å beneath it as cut"}, "method": {"name": "r²SCAN on a slab", "program": "dft", "known_error": "In our r²SCAN tests, work functions were 0.2 eV too low on average and up to 0.7 (37 faces of 16 crystals), and five elements' mean surface energies within 21% of measurement; compounds' are untested."}, "notes": ["The surface stress is rough: in our test on one face of a metal, it went from 0.8 to 1.9 N/m with the mesh and the thickness.", "The cut leaves half of one plane on each side, and a face that ends in a whole plane can have very different values.", "The slab is bare and stoichiometric. A learned potential (PET-OMat) chose its cut and starting positions, from which r²SCAN relaxed it. A reconstruction may have been missed, and no other thickness was tried."], "values": {"surface_energy_J_per_m2": 2.27, "work_function_eV": 3.73, "tensile_surface_stress_averaged_over_directions_N_per_m": 2.2, "outer_atoms_move_out_from_slab_middle_A": {"Rh": -0.29}}, "structure": {"cell": {"a": 4.355, "c": 12.296}, "sites": [["Ti", "8g", 0, 0.5, 0.1222], ["V", "2a", 0, 0, 0], ["Rh", "2b", 0, 0, 0.5], ["Rh", "4e", 0, 0, 0.2514]], "relaxed_in": "r²SCAN", "starting_structure": "a guess, made by putting other elements into another crystal's structure, and relaxing or resizing it with learned potentials", "slab": {"atoms": 24, "thickness_A": 18.4, "surface_cell": {"a": 4.36, "b": 4.36, "gamma": 90.0}}}, "ground_state": {"method": "r²SCAN", "program": "dft", "energy_above_hull_meV_per_atom": 0, "magnetic_order": "none"}, "notes_on_the_results": {"notes": ["The cut breaks 42.2 Ti–Rh (2.68 Å), 31.6 Rh–Rh (3.06 to 3.08 Å) and 10.5 Ti–Ti (3.14 Å) bonds per nm², for the two new faces together.", "Another cut of this face gives 2.47 J/m², as the mean of its two sides."]}, "run_times": {"this_property": ["The learned potential PET-OMat, first guess at the structure, which DFT may not use (8 atoms): 9 s on 4 vCPUs (AMD EPYC).", "The learned potential PET-OMat, screening and relaxations of candidate slabs, 3 runs (at most 112 atoms): from 47 s (1 face) to 2.2 min (14 faces) on 16 vCPUs (AMD EPYC), summing to 3.9 min.", "r²SCAN relaxation in a fixed cell, 6 runs (cell with vacuum): from 11 s (24 atoms, 81 k-points, 4 steps) to 4.5 min (48 atoms, 30 k-points, 11 steps) on 16 vCPUs, summing to 11 min.", "r²SCAN single point, 7 runs: from 15 s (24 atoms, 169 k-points, cell with vacuum) to 3.2 min (48 atoms, 56 k-points, cell with vacuum) on 16 vCPUs, summing to 8.5 min.", "r²SCAN single point, 3 runs (8 atoms): from 43 s (1,859 k-points) to 68 s (1,664 k-points) on 4 vCPUs (AMD EPYC), summing to 2.8 min.", "Together these used 6.3 vCPU-hours.", "These runs were for 6 cuts of its faces together."]}}